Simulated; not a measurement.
{"formula": "NiSiO3", "space_group": "C2/c", "property": "effective masses", "method": {"name": "r²SCAN+U without spin–orbit coupling or phonons, as the bare bands' conductivity masses, averaged over each edge's carriers at 300 K", "program": "The DFT code and BoltzTraP2 26.3.1"}, "notes": ["A carrier's mass is the harmonic mean over directions.", "The distance to the next band is the least at one k-point, among the states within 0.1 eV of the edge.", "The moments are held in their order, which a real crystal may have lost at 300 K. Another order, even of nearly the same energy, can halve or double a heavy mass.", "Values are capped at 50 mₑ. A heavier mass is only rough, and the interpolation's noise can make it far too light.", "These masses can depend strongly on the U, and with the same U two codes differed by a quarter in one of our tests. Real carriers in such a crystal may hop as small polarons, which are left out.", "The remaining notes are on the crystal's structure and ground state.", "In our tests on oxides of divalent Mn or Ni, the gap in r²SCAN with a U was mostly too narrow, by up to 1.8 eV.", "r²SCAN+U can choose the wrong magnetic order, or give one to a crystal that really has none."], "caution": "Some of these results are doubtful; see the notes after them.", "values": {"electron_mass_mₑ": "over 50", "electron_masses_by_direction_mₑ": {"at 10° from c": "over 50", "along b": "over 50", "at 10° from the normal to the bc plane": "over 50"}, "electron_density_of_states_mass_mₑ": 19, "effective_density_of_conduction_states_at_300_K_per_cm3": 2e+21, "distance_to_the_next_conduction_band_of_its_spin_eV": 0.0, "hole_mass_mₑ": 3.2, "hole_masses_by_direction_mₑ": {"along c": 1.6, "along b": 3.4, "normal to the bc plane": "over 50"}, "hole_density_of_states_mass_mₑ": 4.3, "effective_density_of_valence_states_at_300_K_per_cm3": 2.2e+20, "distance_to_the_next_valence_band_of_its_spin_eV": 0.17}, "structure": {"cell": {"a": 10.001, "b": 8.779, "c": 5.296, "beta": 112.58}, "sites": [["Ni", "4e", 0, 0.0949, 0.25], ["Ni", "4e", 0, 0.7449, 0.25], ["Si", "8f", 0.2063, 0.4099, 0.2017], ["O", "8f", 0.1177, 0.0913, 0.6648], ["O", "8f", 0.123, 0.2506, 0.1537], ["O", "8f", 0.1512, 0.475, 0.8856]], "relaxed_in": "r²SCAN+U (U = 2.4 eV on Ni)", "starting_structure": "a calculated one from the Open Quantum Materials Database"}, "ground_state": {"method": "r²SCAN+U", "program": "dft", "energy_above_hull_meV_per_atom": 21, "magnetic_order": "antiferromagnetic"}, "notes_on_the_results": {"notes": ["Electrons: 56 mₑ at 10° from c, 64 along b and 170 at 10° from the normal to the bc plane, with a harmonic mean of 76. Their density-of-states mass, with all bands and valleys, is 18.8 mₑ. At the edge's own wavevector, the next band of its spin lies 0.04 eV higher. Among the states within 0.1 eV of the edge, that vertical distance falls to zero.", "Holes: 1.56 mₑ along c, 3.44 along b and 790 normal to the bc plane, with a harmonic mean of 3.22. Their density-of-states mass, with all bands and valleys, is 4.27 mₑ. At the edge's own wavevector, the next band of its spin lies 0.38 eV lower. Among the states within 0.1 eV of the edge, that vertical distance falls to about 0.17 eV.", "The magnetic cell is twice as large as the crystal's primitive cell. That folds the bands, so the next band can be the same one, brought from another wavevector."], "on_the_method": {"known_error": "We have no test on magnets or on bands as narrow as its electrons' and holes', whose masses depend strongly on the functional and the U, and whose real carriers often hop as small polarons."}}, "run_times": {"this_property": ["r²SCAN+U single point with band energies, 8 runs (40 atoms, 112 k-points, spin-polarised): from 50 s (bands at 46 k-points) to 2.0 min (bands at 160 k-points) on 16 vCPUs (AMD EPYC), summing to 12 min.", "BoltzTraP2, band interpolation and Boltzmann transport (40 atoms, 18 bands, 453 irreducible k-points): 6 s on 4 vCPUs (Intel Xeon).", "Together these used 3.3 vCPU-hours."]}}